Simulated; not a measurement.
{"property": "adsorption energy beyond DFT", "adsorbate": "H2S", "adsorbate_name": "hydrogen sulfide", "adsorbate_formula": "H2S", "surface": "Ru(0001), with a quarter layer of O in hcp hollows (2×2)", "series": ["Adsorption of the hydrides of Si, P, S and Cl on Ru(0001), with a quarter layer of O in hcp hollows (2×2), changing the element", "Adsorption of the hydrides of group 16 on Ru(0001), with a quarter layer of O in hcp hollows (2×2), changing the element", "Adsorption of H2S and the thiols, RSH, on Ru(0001), with a quarter layer of O in hcp hollows (2×2), changing the group R", "Adsorption of H2S on metals with adsorbed O, changing the metal, with its usual cover of O", "Adsorption of H2S on the metals, nitrides and oxides that meet in selective deposition, changing the surface", "Adsorption of H2S on Ru(0001), changing how the surface is ended"], "definition": "The energy of the slab with one adsorbate, less those of the relaxed clean slab and the free adsorbate, so that a negative one means binding. It has no zero-point, thermal or spin–orbit term.", "slab": "The slab was cut from the bulk crystal, with 4 atomic layers. The lowest 2 are held at the bulk's places. Its cell has 64 Ru and 4 O, and one adsorbate on one side, which is 0.99 per nm².", "structures": "A value beyond DFT is from single points on r²SCAN+rVV10's lattice and structures, and not at its own minimum. The structure with the adsorbate is the lowest found in which it stays whole, from poses that learned potentials proposed. Its S is bonded to 1 Ru of the surface.", "methods": {"RPA": "Exact exchange and the RPA's correlation on PBEsol's orbitals, with PAW, cutoffs of 570 eV for the orbitals and 200 eV for the response, and the DFT code's own corrections for that cutoff and for the mesh. It takes the whole slab, without spin, in a cell 22 Å high, with a shifted 2×2 mesh, and the free adsorbate in a box. The slab has Fermi–Dirac smearing of 0.1 eV.", "the functionals": "Plane-wave PAW DFT, with a dipole correction and Gaussian smearing of 0.2 eV, extrapolated to none. r²SCAN+rVV10 relaxed the slabs at a cutoff of 570 eV with a shifted 2×2 mesh, and their energies are single points with a shifted 3×3 mesh. rev-vdW-DF2, vdW-DF2 and RPBE each relaxed the lowest structure and its references again, with no search of its own (so a looser form may be lower in it) and with the slab scaled to its own lattice, at 510 eV (570 for vdW-DF2). The free adsorbate is in a box, at Γ with 0.01 eV of smearing. The DFT code's cutoffs are the middle of a smooth edge, and its single points have its search for lower electronic states. The slab's runs have no spin."}, "known_errors": {"beyond DFT": "This sort of face and adsorbate is unchecked against measurements. Against 16 measured energies of NH₃ and small organic molecules on Cu, Ag, Au and Pt, RPA erred by 0.12 eV (18%) on average, and missed our marks for changes between like cases; r²SCAN+rVV10 erred by 0.22 eV (31%) in the same cases. In tests of convergence alone, a finer mesh or a higher response cutoff moved the RPA by 0.01 eV (1%) on average.", "the functionals": "This sort of face wasn't checked against measurements. On others r²SCAN+rVV10 mostly bound small adsorbates too strongly, with mean errors of 23% for atoms, radicals and CO on bare metals, 31% for other molecules there and 41% on bare conducting compounds. Against the RPA on its own structures, on Cu, Ru, Mo and TiN, r²SCAN+rVV10 bound molecules more strongly by 0.42 eV on average (44%, in 38 cases), and atoms and radicals by 0.45 eV (12%, in 17). rev-vdW-DF2 did so by 21% and 13%. In 70 random cases, two searches that were at least as thorough as this one differed by over 0.05 eV in five (by up to 1.2 eV, or about 50%), and in a sixth only one of them found a minimum with the molecule whole. So a lower structure is missed in a few per cent or more. In 25 cases, 1.3 to 2 times the area moved the energy by 0.02 eV on average (1%), and 0.19 at most. On ten metallic faces two more held layers moved CO's and O's energies by 0.06 eV on average (2%), and by 0.13 at most."}, "adsorption_energy_eV": {"RPA": -1.16, "r²SCAN+rVV10": -1.41, "rev-vdW-DF2": -1.29, "vdW-DF2": -0.88, "RPBE": -0.63}, "agreement": "All the methods agree on the sign.", "structure": {"about": "In Å, from the slab's nearest atom, with z along the outward normal.", "cell_ang": [[10.788, 0.0, 0.0], [-5.394, 9.343, 0.0], [0.0, 0.0, 24.0]], "adsorbate": ["S -0.07 -0.04 2.39", "H 1.17 -0.46 2.75", "H 0.18 1.24 2.75"], "nearest_atoms_of_the_slab": ["Ru 0.00 0.00 0.00", "O 0.00 3.10 1.19", "O 2.69 -1.56 1.19", "Ru 2.70 0.08 0.03", "Ru 1.43 2.29 0.04", "O -2.70 -1.57 1.17", "Ru -1.43 2.30 0.04", "Ru 1.27 -2.39 0.04", "Ru -1.28 -2.40 0.04", "Ru -2.72 0.08 0.04"]}, "run_times": ["the RPA on PBEsol's orbitals, in the DFT code (71 atoms): 173 s on one H100.", "the RPA on PBEsol's orbitals, in the DFT code, 2 runs (3 to 68 atoms): 19 to 154 s each on one H200."]}